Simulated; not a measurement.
{"formula": "Pu2N2Te", "space_group": "I4/mmm", "property": "Bader charges", "method": {"name": "r²SCAN, with Bader's analysis of the density", "program": "our DFT code", "known_error": "In our tests on over 100 crystals, our DFT code's and VASP's mean charges of an element differed by 0.01 e in the median, and by about 0.3 e at most, in perchlorates, where our DFT code's match a calculation with all the electrons."}, "notes": ["A Bader charge is not an oxidation state: in a salt it's usually smaller, and in an alloy it also counts how the atoms share the space.", "Our own script averages the atoms' charges, and gives any maximum of the density on a bond between two like atoms of a non-metal or metalloid to those atoms.", "Electrons between the atoms, as in an electride, count as an atom's unless the density has a maximum there.", "The values leave out spin–orbit coupling.", "The remaining notes are on the crystal's structure and ground state.", "A partly filled 5f shell has several states in r²SCAN, and a calculation can end in one that is up to 0.1 eV per atom above the lowest, with another gap and another ranking of the magnetic orders. In our tests, r²SCAN's volumes for metals with moments on plutonium ran from 6% too small to 10% too large.", "The ground state's moments on plutonium are the spins alone, without the orbital moments that spin–orbit coupling brings. The real moments on plutonium, and their order, may be quite different, and in many such metals they vanish.", "DFT can miss strong correlation in the 5f bands of plutonium, so the real states at the Fermi level may be quite different.", "r²SCAN can give a metal moments that are too large, or that the real one lacks, and can choose the wrong order."], "values": {"mean_charges_e": {"Pu": 1.93, "N": -1.42, "Te": -1.02}, "mean_basin_volumes_Å3": {"Pu": 18.6, "N": 12.0, "Te": 36.0}}, "structure": {"cell": {"a": 3.92, "c": 12.647}, "sites": [["Pu", "4e", 0, 0, 0.3371], ["N", "4d", 0, 0.5, 0.25], ["Te", "2a", 0, 0, 0]], "relaxed_in": "r²SCAN", "starting_structure": "a guess, made by putting other elements into another crystal's structure, and relaxing or resizing it with learned potentials"}, "ground_state": {"method": "r²SCAN", "program": "our DFT code", "energy_above_hull_meV_per_atom": 0, "magnetic_order": "ferromagnetic"}, "notes_on_the_results": {"notes": ["The remaining notes are on the crystal's structure and ground state.", "Spin–orbit coupling takes the ground state's density of states at the Fermi level from 0.36 to 0.26 per eV per atom."]}, "run_times": {"this_property": ["Our DFT code, r²SCAN single point with Bader charges (5 atoms, 972 k-points, spin-polarised): 3.0 min on 4 vCPUs (Intel Xeon)."]}}